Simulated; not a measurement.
{"formula": "Pd8As2S", "space_group": "C2/m", "property": "Bader charges", "method": {"name": "r²SCAN, with Bader's analysis of the density", "program": "our DFT code", "known_error": "In our tests on over 100 crystals, our DFT code's and VASP's mean charges of an element differed by 0.01 e in the median, and by about 0.3 e at most, in perchlorates, where our DFT code's match a calculation with all the electrons."}, "notes": ["Sites are numbered by element in the order of the structure's list, and are given only where an element's atoms differ by 0.05 e or more.", "A Bader charge is not an oxidation state: in a salt it's usually smaller, and in an alloy it also counts how the atoms share the space.", "Our own script averages the atoms' charges, and gives any maximum of the density on a bond between two like atoms of a non-metal or metalloid to those atoms.", "Electrons between the atoms, as in an electride, count as an atom's unless the density has a maximum there."], "structure": {"cell": {"a": 14.743, "b": 4.08, "c": 5.968, "beta": 110.09}, "sites": [["Pd", "4i", 0.0888, 0, 0.4458], ["Pd", "4i", 0.1716, 0, 0.9673], ["Pd", "4i", 0.2978, 0, 0.688], ["Pd", "4i", 0.4677, 0, 0.2005], ["As", "4i", 0.3241, 0, 0.3127], ["S", "2a", 0, 0, 0]], "relaxed_in": "r²SCAN", "starting_structure": "a calculated one from the Alexandria database"}, "values": {"mean_charges_e": {"Pd": 0.0, "As": 0.2, "S": -0.42}, "charges_of_unlike_sites_e": {"Pd1": -0.01, "Pd2": 0.0, "Pd3": -0.03, "Pd4": 0.06}, "mean_basin_volumes_Å3": {"Pd": 15.7, "As": 13.9, "S": 14.8}}, "ground_state": {"method": "r²SCAN", "program": "our DFT code", "energy_above_hull_meV_per_atom": 72, "magnetic_order": "none"}, "run_times": {"this_property": ["Our DFT code, r²SCAN single point with Bader charges (11 atoms, 560 k-points): 15 s on 16 vCPUs (AMD EPYC)."]}}